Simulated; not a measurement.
{"formula": "Gd3Ga5O12", "space_group": "Ia-3d", "property": "dielectric response", "method": {"name": "r²SCAN finite displacements for the vibrations and the Born charges, by forces and Berry phases, and HSE06 perturbation theory for the electronic permittivity, at 0 K, in its magnetic order and averaged over that order's domains", "program": "dft", "known_error": "In our tests of this method on magnetic insulators in which HSE06 gave a value, most of them with a U, the electronic permittivity was typically 5% from the measured one (12 crystals, whose mean errors reached 10%), and the static one typically 7% (15, many measured at room temperature, whose mean errors reached 21%)."}, "notes": ["Perturbation theory here doesn't take r²SCAN with spin, so the electronic permittivity is HSE06's, on the same structure.", "The indices and the reflectance, at normal incidence, hold well below the gap and above the vibrations, and the polarisability is by Clausius and Mossotti's relation.", "Tensors have x along a and y in the plane of a and b, and a Born tensor is that of the atom at its site's listed position, with a row for each direction of the field. An element's sites are numbered in the structure's order.", "The listed frequencies are harmonic, at Γ and transverse, with each degenerate set given once. Stability away from Γ wasn't calculated.", "The remaining notes are on the crystal's structure and ground state.", "The gap in r²SCAN is typically 20 to 30% too narrow, by our tests.", "r²SCAN can choose the wrong magnetic order, or give one to a crystal that really has none."], "caution": "The crystal's structure or ground state is in some doubt; see the notes after the results.", "values": {"static_permittivity": 12.8, "electronic_permittivity": 3.75, "ionic_permittivity": 9.07, "refractive_index": 1.94, "principal_refractive_indices": [1.935, 1.935, 1.935], "birefringence": 0.0, "reflectance_below_the_gap": 0.102, "electronic_polarisability_Å3_per_formula_unit": 27.0, "static_permittivity_tensor": [[12.8, 0, 0], [0, 12.8, 0], [0, 0, 12.8]], "electronic_permittivity_tensor": [[3.75, 0, 0], [0, 3.75, 0], [0, 0, 3.75]], "born_charges_e": [{"site": "Gd", "mean": 3.88, "tensor": [[3.99, 0, 0], [0, 3.82, -0.11], [0, -0.11, 3.82]]}, {"site": "Ga1", "mean": 3.36, "tensor": [[3.36, 0.02, 0.25], [0.25, 3.36, 0.02], [0.02, 0.25, 3.36]]}, {"site": "Ga2", "mean": 2.81, "tensor": [[3.23, 0, 0], [0, 2.6, -0.04], [0, 0.04, 2.6]]}, {"site": "O", "mean": -2.23, "tensor": [[-2.19, 0.01, -0.1], [0.08, -2.1, 0.21], [-0.14, 0.17, -2.4]]}], "infrared_active_frequencies_cm-1": [84, 108, 115, 143, 194, 221, 248, 284, 308, 324, 360, 367, 413, 462, 576, 608, 671], "permittivity_that_each_adds": [0.09, 0.71, 0.3, 0.16, 0.03, 0.66, 0.45, 0.0, 3.49, 0.19, 1.74, 0.5, 0.0, 0.04, 0.37, 0.32, 0.02], "other_optical_frequencies_cm-1": [91, 100, 101, 104, 110, 117, 117, 125, 139, 140, 146, 153, 160, 163, 167, 178, 179, 189, 212, 214, 222, 224, 231, 236, 252, 254, 255, 268, 269, 269, 281, 296, 307, 308, 316, 323, 331, 331, 334, 345, 346, 348, 349, 363, 368, 376, 386, 393, 394, 405, 411, 441, 460, 462, 470, 480, 481, 486, 498, 503, 506, 522, 545, 561, 582, 587, 596, 623, 628, 643, 654, 674, 692, 711, 711, 713, 721, 730, 733, 734], "highest_polar_longitudinal_frequency_cm-1": 707}, "measured": ["Measured: highest zone-centre phonon 740.4 cm⁻¹ (295 K, Raman).", "Measured: refractive index 1.97 (garnet, single crystal, at 589 nm).", "Measured: refractive index 1.97 (at 589 nm, gemmological index).", "Measured: static permittivity 12.08 (garnet, single crystal, 298 K)."], "structure": {"cell": {"a": 12.376}, "sites": [["Gd", "24c", 0.125, 0, 0.25], ["Ga", "16a", 0, 0, 0], ["Ga", "24d", 0.375, 0, 0.25], ["O", "96h", 0.0286, 0.0539, 0.6493]], "relaxed_in": "r²SCAN", "starting_structure": "a measured one from the Crystallography Open Database"}, "ground_state": {"method": "r²SCAN", "program": "dft", "energy_above_hull_meV_per_atom": 0, "magnetic_order": "antiferromagnetic", "kind_of_order_is_decided_in_this_method": false}, "notes_on_the_results": {"notes": ["Of the 9.07 that the ions add to the mean permittivity, 3.49 comes from the vibration at 308 cm⁻¹ (kinetic energy 69% O and 22% Ga) and 1.74 from that at 360 cm⁻¹ (68% O and 31% Ga). The lowest vibration that adds 0.1 or more is at 108 cm⁻¹ (64% Ga, 21% Gd and 15% O), and adds 0.71. The polar vibrations' mean frequency, weighted by what each adds and taken over inverse squares, is 230 cm⁻¹. That leaves out those under 108 cm⁻¹, which together add only 0.09.", "The lowest optical vibration's kinetic energy is 82% Gd and 12% Ga, and the highest one's 100% O.", "The structure's symmetry forbids piezoelectricity.", "A comparison in PBEsol, on the crystal relaxed again, gave no result. One of its runs stopped before its end. That relaxation, and any run in PBEsol with phonons or Berry phases, count in this record's times, but not in its values.", "The remaining notes are on the crystal's structure and ground state.", "The magnetic order is undecided, since the lowest states are too close to rank with confidence.", "The gap depends on the order: in r²SCAN and on the same k-points, another state, with a net moment of 7.0 μB per formula unit, has a gap that is 0.07 eV narrower."]}, "run_times": {"this_property": ["r²SCAN finite-difference Γ-point phonons with their ground state (80 atoms, 3×3×3 k-mesh, spin-polarised): 24 min on one H100 GPU.", "r²SCAN single point with Berry-phase polarisation, 62 runs (80 atoms, 3×3×3 k-mesh, spin-polarised): 15 to 45 min each on 16 vCPUs (AMD EPYC), summing to 31 h.", "HSE06 single point (80 atoms, 2×2×2 k-mesh, spin-polarised): 3.6 min on 16 vCPUs (AMD EPYC).", "HSE06 DFPT permittivity and Born charges with their ground state (80 atoms, 2×2×2 k-mesh, spin-polarised): 2.1 h on 32 vCPUs (Intel Xeon).", "PBEsol single point, 2 runs (80 atoms, spin-polarised): 55 s (3×3×3 k-mesh) and 2.0 min (4×4×4 k-mesh) on 16 vCPUs (AMD EPYC).", "PBEsol relaxation (80 atoms, 3×3×3 k-mesh, spin-polarised, 5 steps): 68 s on 16 vCPUs (AMD EPYC).", "PBEsol single point with band energies, 2 runs (80 atoms, 4×4×4 k-mesh, spin-polarised): 2.6 min (bands at 23 k-points) and 2.7 min (bands at 14 k-points) on 16 vCPUs (AMD EPYC).", "PBEsol DFPT Γ-point phonons, permittivity and Born charges with their ground state, unfinished (80 atoms, 3×3×3 k-mesh, spin-polarised): 1.8 h on 32 vCPUs (AMD EPYC).", "Together these used 622 vCPU-hours and 24 min of an H100."]}}